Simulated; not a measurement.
{"material": "amorphous SiO₂/largely crystalline HfO₂ with an oxide layer of 75% Ac and 25% Ce", "family": "dipole layers between amorphous silica and largely crystalline hafnia", "design": {"dopant": "Ac", "codopant": "Ce", "share": 25}, "added_cations_1e14_per_cm2": {"Ac": 5.44, "Ce": 1.81}, "method": "Learned potentials made this structure. NEP89 quenched the two films, and PET-MAD relaxed them, and then, with every mass set to 25 u, melted the middle of the stack at 5000 K, held it at 3200 K for 4.5 ps, cooled it to 1400 K in 9 ps and then to 100 K, and relaxed it. r²SCAN at 500 eV (PAW, Γ point, dipole correction) then relaxed it for up to 12 steps, towards 0.12 eV/Å. Atoms tagged 0 stayed where the potentials put them, and those tagged 2 moved as one body. The undoped stacks' and crystalline oxides' values were calculated beforehand in the DFT code, with the same PAW files. A threshold shift is the vacuum step of a blank, which is the same stack with a layer of HfO₂, less this stack's.", "check_against_measurements": "This method missed its check: for six elements, differences between mean shifts were 0.32 V off, where 0.25 was allowed and predicting no change gives 0.44. That supports a large change's direction, and not its size. The other quantities are unchecked. No measured shift was compared for Ac. No measured shift was compared for Ce.", "limits": "There is no silicon channel, gate metal or fixed charge, and the layer was put at the interface by hand. The potentials have no explicit long-range electrostatics. PET-MAD's energies favour large dipoles more than r²SCAN's do, so it probably exaggerates differences between layers. The slab's free faces can set its gap. The melt's height is fixed by an assumed volume for each oxide, which the added thickness mostly repeats.", "note": "This is one small glass. Its step scatters from glass to glass by 0.6 to 1.2 V, depending on the layer, so only the mean of many is a prediction. A state's shares are as the DFT code divides it among the atoms, and another division would give other shares.", "zero_of_the_shifts": "The blank only adds HfO₂ to HfO₂, which should shift nothing, yet its vacuum step lies 0.26 ± 0.05 V from that of the stack with no layer, for an unknown cause. So the zero of these shifts is unsure by about that much, and those from the blank were mostly more negative than the measured ones.", "threshold_shift_of_all_cells_V": {"mean": -0.518, "standard_error": 0.067, "cells": 126, "mean_from_the_stack_with_no_layer": -0.249}, "r2SCAN": {"vacuum_step_hafnia_less_silica_eV": -0.58, "slab_gap_eV": 0.871, "highest_filled_state_shares": {"O": 0.95, "Si": 0.0, "Hf": 0.05, "Ac": 0.0, "Ce": 0.0}, "lowest_empty_state_shares": {"O": 0.03, "Si": 0.0, "Hf": 0.0, "Ac": 0.0, "Ce": 0.97}, "threshold_shift_V": -1.115, "largest_force_left_eV_per_angstrom": 0.056, "dopants": {"Ac": {"effective_coordination_number": 5.49, "oxygen_bond_angstrom": 2.523, "share_of_its_oxygens_on_Si": 0.36, "share_of_its_oxygens_on_Hf": 0.71}, "Ce": {"effective_coordination_number": 5.49, "oxygen_bond_angstrom": 2.289, "share_of_its_oxygens_on_Si": 0.38, "share_of_its_oxygens_on_Hf": 0.77}}, "Si_O_Si_bridges": 42, "oxygens_on_one_Si": 12, "O_O_bonds": 0}, "structure_from_the_learned_potentials": {"cell_angstrom": [10.5, 10.5, 30.0], "elements": "O O O O O Si Si O O O O O O O Si O O Si O O O Si Si Si Si O O Si O O O Si O Si O O O O O O O Si O O O Si O Si O O Si Si O O Si O Si O O Si Si O O O Si O Si O O Si O Si O O O O Hf Hf O Hf Hf O O O O O O O O Hf O O Hf Hf O Hf O Hf Hf O O O Hf O Hf Hf O Hf O Hf O O O O Hf O Hf Hf O Hf O Hf O Hf O O O O O O O O O O O O O O O Hf Hf Hf O O O O O Ac Ac Ce O Ac O Ce O O O O O O O Ac O Ac Ac", "tags": "000100001100000111100001011101001111100100100110101111101101001110011110211212212211111222212122211111211222112122121222111211122212112221212112111111111111111111111", "positions_angstrom": [[8.595, 2.858, 5.345], [7.49, 2.323, 7.655], [4.572, 2.184, 7.939], [5.648, 4.858, 14.468], [8.938, 7.068, 8.596], [7.246, 3.088, 6.246], [4.482, 1.883, 6.35], [7.182, 4.684, 6.528], [7.66, 4.195, 12.858], [4.43, 0.179, 9.841], [0.291, 10.341, 8.009], [3.583, 8.041, 5.893], [9.866, 8.601, 6.303], [5.073, 6.066, 6.457], [10.054, 2.414, 5.947], [10.098, 4.669, 11.889], [2.691, 4.362, 12.089], [4.675, 1.775, 9.521], [3.462, 2.484, 10.34], [5.875, 2.416, 5.666], [7.478, 7.368, 6.495], [3.532, 6.531, 6.497], [8.811, 2.454, 8.577], [4.715, 8.658, 14.293], [6.568, 6.095, 7.032], [9.162, 3.705, 9.591], [1.962, 9.982, 10.436], [2.379, 2.764, 11.515], [2.935, 6.519, 8.018], [3.656, 5.072, 9.872], [10.207, 0.818, 5.609], [3.209, 9.513, 6.481], [0.953, 2.852, 10.725], [9.324, 10.47, 13.373], [8.01, 0.18, 12.436], [2.462, 1.808, 12.755], [8.957, 1.129, 9.49], [2.65, 5.409, 5.683], [6.499, 6.269, 8.653], [6.061, 1.92, 10.328], [4.184, 0.282, 6.105], [2.167, 3.931, 6.224], [0.944, 5.338, 9.769], [8.343, 9.506, 8.122], [10.048, 2.59, 7.557], [7.614, 6.844, 9.681], [6.062, 2.262, 13.813], [9.527, 10.202, 9.019], [8.123, 5.898, 10.861], [0.786, 3.398, 5.521], [4.096, 4.936, 11.423], [0.713, 9.323, 11.274], [9.927, 9.284, 10.263], [3.979, 8.212, 10.275], [0.015, 4.127, 10.399], [2.064, 4.099, 7.859], [3.303, 9.533, 9.654], [1.127, 7.889, 11.77], [1.741, 9.798, 5.885], [8.641, 5.334, 12.29], [8.673, 8.107, 7.327], [3.147, 9.31, 8.083], [8.627, 9.013, 17.164], [5.894, 7.868, 15.02], [5.145, 7.802, 11.303], [3.262, 2.797, 5.82], [2.335, 5.307, 8.929], [4.622, 6.389, 11.918], [6.622, 7.879, 10.57], [6.142, 3.85, 13.35], [9.106, 9.292, 14.476], [0.245, 10.005, 6.419], [3.997, 2.823, 24.588], [5.473, 2.887, 20.987], [0.058, 7.726, 18.814], [1.556, 2.823, 24.649], [5.226, 1.34, 19.666], [2.705, 4.572, 24.223], [9.205, 8.072, 22.635], [8.007, 3.522, 17.415], [0.116, 6.321, 23.125], [9.246, 9.827, 24.585], [7.268, 5.539, 17.469], [8.072, 3.621, 19.437], [2.21, 6.093, 17.559], [4.97, 10.239, 20.683], [10.458, 2.985, 20.876], [9.245, 2.826, 24.587], [6.804, 2.824, 24.642], [2.704, 1.072, 24.222], [6.485, 1.074, 22.824], [8.152, 9.448, 19.755], [7.951, 4.574, 24.216], [6.385, 6.319, 19.099], [1.555, 9.82, 24.648], [0.118, 2.824, 23.119], [9.208, 1.08, 22.631], [1.562, 6.503, 19.435], [4.282, 4.434, 20.524], [7.135, 1.092, 19.143], [0.835, 1.047, 19.328], [9.184, 1.774, 17.494], [2.704, 8.071, 24.225], [3.763, 2.396, 15.744], [9.275, 0.179, 16.179], [5.366, 6.324, 23.115], [6.481, 4.574, 22.825], [7.952, 8.073, 24.217], [8.12, 6.418, 20.189], [5.398, 1.258, 15.892], [3.957, 1.074, 22.637], [0.38, 6.9, 15.732], [6.805, 6.325, 24.64], [3.998, 9.826, 24.594], [9.406, 8.08, 20.4], [3.956, 8.078, 22.638], [6.924, 9.761, 18.062], [7.954, 1.074, 24.214], [1.233, 1.073, 22.833], [0.12, 9.822, 23.118], [0.134, 6.351, 21.028], [9.336, 4.713, 20.459], [0.802, 10.479, 16.242], [5.367, 2.824, 23.116], [4.998, 0.393, 17.766], [0.093, 4.802, 18.822], [2.616, 8.181, 19.335], [1.231, 4.575, 22.837], [1.557, 6.322, 24.655], [4.0, 6.324, 24.591], [0.032, 9.711, 21.025], [6.805, 9.825, 24.643], [4.716, 10.278, 14.605], [5.986, 8.025, 18.273], [9.202, 4.58, 22.632], [3.953, 4.578, 22.635], [9.246, 6.323, 24.596], [6.248, 2.951, 16.728], [1.233, 8.068, 22.836], [1.461, 2.966, 19.232], [5.366, 9.825, 23.119], [0.632, 5.021, 16.657], [7.158, 0.291, 16.243], [6.482, 8.075, 22.826], [5.244, 3.941, 11.959], [2.357, 4.71, 20.139], [3.314, 2.212, 19.626], [2.511, 10.115, 20.627], [1.55, 2.009, 14.943], [9.228, 1.049, 19.997], [9.298, 4.424, 16.154], [1.912, 8.499, 16.76], [5.301, 6.115, 20.92], [6.033, 0.723, 12.163], [3.236, 8.001, 14.611], [9.589, 1.246, 14.377], [9.053, 6.412, 13.387], [0.199, 10.27, 12.504], [5.131, 8.815, 12.596], [4.942, 4.877, 18.692], [1.551, 3.234, 17.299], [1.194, 6.368, 13.449], [1.702, 4.531, 15.025], [4.282, 4.622, 16.352], [8.089, 7.124, 15.549]]}, "structure_after_r2SCAN": {"cell_angstrom": [10.5, 10.5, 30.0], "elements": "O O O O O Si Si O O O O O O O Si O O Si O O O Si Si Si Si O O Si O O O Si O Si O O O O O O O Si O O O Si O Si O O Si Si O O Si O Si O O Si Si O O O Si O Si O O Si O Si O O O O Hf Hf O Hf Hf O O O O O O O O Hf O O Hf Hf O Hf O Hf Hf O O O Hf O Hf Hf O Hf O Hf O O O O Hf O Hf Hf O Hf O Hf O Hf O O O O O O O O O O O O O O O Hf Hf Hf O O O O O Ac Ac Ce O Ac O Ce O O O O O O O Ac O Ac Ac", "tags": "000100001100000111100001011101001111100100100110101111101101001110011110211212212211111222212122211111211222112122121222111211122212112221212112111111111111111111111", "positions_angstrom": [[8.595, 2.858, 5.345], [7.49, 2.323, 7.655], [4.572, 2.184, 7.939], [5.627, 4.989, 14.334], [8.938, 7.068, 8.596], [7.246, 3.088, 6.246], [4.482, 1.883, 6.35], [7.182, 4.684, 6.528], [7.755, 4.3, 12.875], [4.503, 0.192, 9.818], [0.291, 10.341, 8.009], [3.583, 8.041, 5.893], [9.866, 8.601, 6.303], [5.073, 6.066, 6.457], [10.054, 2.414, 5.947], [10.158, 4.689, 11.881], [2.788, 4.365, 12.068], [4.737, 1.783, 9.506], [3.539, 2.524, 10.29], [5.875, 2.416, 5.666], [7.478, 7.368, 6.495], [3.532, 6.531, 6.497], [8.811, 2.454, 8.577], [4.963, 8.854, 14.196], [6.568, 6.095, 7.032], [9.198, 3.69, 9.602], [1.995, 10.131, 10.361], [2.479, 2.773, 11.486], [2.935, 6.519, 8.018], [3.673, 5.094, 9.846], [10.207, 0.818, 5.609], [3.209, 9.513, 6.481], [1.03, 2.867, 10.73], [9.405, 10.718, 13.301], [8.008, 0.374, 12.444], [2.669, 1.797, 12.7], [8.956, 1.128, 9.482], [2.65, 5.409, 5.683], [6.499, 6.269, 8.653], [6.122, 1.933, 10.323], [4.184, 0.282, 6.105], [2.167, 3.931, 6.224], [0.947, 5.351, 9.761], [8.343, 9.506, 8.122], [10.048, 2.59, 7.557], [7.629, 6.851, 9.67], [6.171, 2.398, 13.743], [9.527, 10.202, 9.019], [8.163, 5.932, 10.854], [0.786, 3.398, 5.521], [4.164, 4.979, 11.382], [0.76, 9.497, 11.241], [9.969, 9.286, 10.246], [3.973, 8.26, 10.268], [0.054, 4.114, 10.406], [2.064, 4.099, 7.859], [3.328, 9.59, 9.641], [1.252, 8.129, 11.831], [1.741, 9.798, 5.885], [8.736, 5.419, 12.284], [8.673, 8.107, 7.327], [3.147, 9.31, 8.083], [8.934, 9.249, 17.108], [6.143, 8.052, 14.884], [5.181, 7.856, 11.245], [3.262, 2.797, 5.82], [2.335, 5.307, 8.929], [4.655, 6.449, 11.87], [6.65, 7.918, 10.508], [6.215, 3.986, 13.275], [9.275, 9.513, 14.379], [0.245, 10.005, 6.419], [4.389, 3.153, 24.484], [5.885, 3.213, 20.898], [0.416, 8.016, 18.717], [1.948, 3.153, 24.544], [5.596, 1.629, 19.646], [3.097, 4.902, 24.119], [9.597, 8.402, 22.53], [8.294, 3.676, 17.371], [0.508, 6.651, 23.02], [9.638, 10.157, 24.48], [7.726, 5.7, 17.475], [8.543, 3.772, 19.397], [2.504, 6.352, 17.444], [5.407, 10.51, 20.656], [10.864, 3.299, 20.806], [9.637, 3.156, 24.482], [7.196, 3.154, 24.537], [3.096, 1.402, 24.118], [6.877, 1.404, 22.719], [8.533, 9.771, 19.674], [8.343, 4.904, 24.111], [6.758, 6.577, 19.011], [1.947, 10.15, 24.543], [0.51, 3.154, 23.014], [9.6, 1.41, 22.526], [1.924, 6.778, 19.338], [4.662, 4.732, 20.43], [7.466, 1.399, 19.093], [1.21, 1.363, 19.272], [9.485, 1.884, 17.521], [3.096, 8.401, 24.12], [3.967, 2.453, 15.714], [9.517, 0.386, 16.087], [5.758, 6.654, 23.01], [6.873, 4.904, 22.72], [8.344, 8.403, 24.112], [8.497, 6.698, 20.1], [5.662, 1.462, 15.879], [4.349, 1.404, 22.532], [0.524, 7.048, 15.663], [7.197, 6.655, 24.536], [4.39, 10.156, 24.49], [9.778, 8.38, 20.298], [4.348, 8.408, 22.533], [7.256, 10.029, 18.037], [8.346, 1.404, 24.11], [1.625, 1.403, 22.728], [0.512, 10.152, 23.013], [0.514, 6.665, 20.933], [9.703, 5.011, 20.374], [1.027, 10.726, 16.113], [5.759, 3.154, 23.011], [5.319, 0.633, 17.762], [0.454, 5.107, 18.756], [3.002, 8.419, 19.238], [1.623, 4.905, 22.733], [1.949, 6.652, 24.55], [4.392, 6.654, 24.486], [0.395, 10.014, 20.916], [7.197, 10.155, 24.538], [5.141, 10.502, 14.381], [6.389, 8.252, 18.131], [9.594, 4.91, 22.527], [4.345, 4.908, 22.53], [9.638, 6.653, 24.491], [6.526, 3.151, 16.625], [1.625, 8.398, 22.731], [1.868, 3.274, 19.201], [5.758, 10.155, 23.014], [0.878, 5.251, 16.623], [7.424, 0.507, 16.204], [6.874, 8.405, 22.721], [5.37, 4.017, 11.846], [2.737, 5.028, 20.068], [3.722, 2.571, 19.56], [2.905, 10.338, 20.552], [1.728, 2.252, 14.9], [9.618, 1.374, 19.893], [9.659, 4.382, 16.111], [2.125, 8.722, 16.658], [5.695, 6.415, 20.82], [6.01, 0.83, 12.228], [3.474, 8.338, 14.574], [9.7, 1.486, 14.292], [9.194, 6.524, 13.327], [0.206, 10.566, 12.333], [5.243, 8.923, 12.486], [5.316, 5.166, 18.601], [1.944, 3.529, 17.278], [1.299, 6.45, 13.357], [1.994, 4.764, 15.006], [4.386, 4.752, 16.332], [8.344, 7.367, 15.528]]}, "run_times": ["melt and quench of 2 cells with the learned potential PET-MAD, 64 runs (165 atoms): 2,107 to 7,137 s each on 4 vCPUs (AMD EPYC, Intel Xeon).", "r²SCAN relaxation, 128 runs (165 atoms): 450 to 18,720 s each on 16 vCPUs (AMD EPYC, Intel Xeon).", "HSE06 single point, 4 runs (165 atoms): 809 to 3,202 s each on 16 vCPUs (AMD EPYC, Intel Xeon)."]}